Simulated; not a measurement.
{"formula": "CsRbSnTe3", "space_group": "P-1", "property": "electric field gradients and quadrupole couplings", "method": {"name": "r²SCAN+rVV10", "program": "dft", "known_error": "In our tests on 74 crystals, 83 quadrupole couplings of various elements lay typically 10% from the measured ones, and within 25% four times in five, though small ones can be far off."}, "notes": ["The gradients are for atoms at rest. Vzz is the tensor's principal value of largest size. A coupling is the size of eQVzz/h, for the isotope's tabulated quadrupole moment Q (Stone, IAEA, INDC(NDS)-0833, 2021). A site's number counts its element's sites in the structure's order.", "Spin–orbit coupling is left out, which can move the gradients at and beside Sn and Te. In our tests it moved some heavy elements' by next to nothing, and Bi's in Bi₂Se₃ by over half.", "The remaining notes are on the crystal's structure and ground state.", "The gap in r²SCAN+rVV10 is typically 20 to 30% too narrow, by our tests.", "With spin–orbit coupling a gap in r²SCAN+rVV10 is usually too narrow, so it needn't be nearer the real one than the gap without."], "caution": "Some of these results are doubtful; see the notes after them.", "structure": {"cell": {"a": 7.667, "b": 8.375, "c": 9.651, "alpha": 74.46, "beta": 73.39, "gamma": 66.71}, "sites": [["Cs", "2i", 0.1367, 0.4753, 0.1803], ["Rb", "2i", 0.3967, 0.8002, 0.3865], ["Sn", "2i", 0.1437, 0.937, 0.809], ["Te", "2i", 0.1334, 0.1886, 0.5658], ["Te", "2i", 0.2335, 0.0418, 0.0308], ["Te", "2i", 0.3529, 0.5998, 0.7756]], "relaxed_in": "r²SCAN+rVV10", "starting_structure": "a calculated one from the Open Quantum Materials Database"}, "values": {"sites": {"Cs": {"Vzz_1e21_V_per_m2": -5.45, "asymmetry": 0.87, "isotope": "133Cs", "quadrupole_coupling_size_MHz": 0.452, "highest_NQR_line_MHz": 0.089}, "Rb": {"Vzz_1e21_V_per_m2": 1.44, "asymmetry": 0.63, "Vzz_axis": "at 53° to its shortest bond (to Te)", "isotope": "87Rb", "quadrupole_coupling_size_MHz": 4.65, "highest_NQR_line_MHz": 2.47}, "Sn": {"Vzz_1e21_V_per_m2": 10.7, "asymmetry": 0.93}, "Te1": {"Vzz_1e21_V_per_m2": 62.0, "asymmetry": 0.1}, "Te2": {"Vzz_1e21_V_per_m2": -49.5, "asymmetry": 0.47}, "Te3": {"Vzz_1e21_V_per_m2": 61.0, "asymmetry": 0.09}}}, "ground_state": {"method": "r²SCAN+rVV10", "program": "dft", "energy_above_hull_meV_per_atom": 14, "magnetic_order": "none"}, "notes_on_the_results": {"notes": ["Where the asymmetry is near 1, Vzz's sign and axis say little."]}, "run_times": {"this_property": ["r²SCAN+rVV10 single point with electric field gradients (12 atoms, 80 k-points): 10 s on 16 vCPUs (AMD EPYC)."]}}